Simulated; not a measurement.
{"formula": "In3Sn3Bi", "space_group": "P-1", "property": "Mössbauer parameters", "of": {"nucleus": "119Sn"}, "method": {"name": "r²SCAN", "program": "dft", "known_error": "In our tests its isomer shifts missed 27 measured ones by 0.12 mm/s on average, and its splittings were typically a quarter off, and too large for tin(II)."}, "notes": ["The parameters are for atoms at rest. Velocities are for the γ ray of 23.87 keV. The splitting has the sign of eQVzz, for the excited level's tabulated quadrupole moment Q of −132 mb (Stone, IAEA, INDC(NDS)-0833, 2021). A site's number counts its element's sites in the structure's order.", "The isomer shift is against CaSnO₃ or SnO₂, from the density at the nucleus by a straight line that is fitted to the measured shifts of 27 sites. How well it ranks similar crystals hasn't been tested.", "Spin–orbit coupling is left out, which can move the gradients at and beside In, Sn and Bi. In our tests it moved some heavy elements' by next to nothing, and Bi's in Bi₂Se₃ by over half.", "The remaining notes are on the crystal's structure and ground state.", "The crystal's structure is within 0.1 Å of space group C2/m.", "r²SCAN puts grey tin, the reference for Sn, about 0.1 eV per atom too far below white tin, the metal (against the real difference in Mehl et al., arXiv:2010.07168). So a metal's formation energy can be about 0.1 eV too high for each Sn atom, as our fit to measured intermetallics also finds, with a wide scatter. That changes its energy above the hull only where elemental Sn is a competing phase."], "caution": "Some of these results are doubtful; see the notes after them.", "structure": {"cell": {"a": 6.122, "b": 9.03, "c": 8.725, "alpha": 118.08, "beta": 89.94, "gamma": 109.75}, "sites": [["In", "2i", -0.0367, 0.4275, 0.2871], ["In", "2i", 0.2451, -0.0098, 0.9903], ["In", "2i", 0.1047, 0.7091, 0.1437], ["Sn", "2i", 0.1745, 0.8477, 0.5648], ["Sn", "2i", 0.3877, 0.2764, 0.8594], ["Sn", "2i", 0.5364, 0.5714, 0.7315], ["Bi", "2i", 0.3232, 0.1489, 0.4232]], "relaxed_in": "r²SCAN", "starting_structure": "a calculated one from the Alexandria database"}, "values": {"sites": {"Sn1": {"isomer_shift_mm_per_s": 2.59, "quadrupole_splitting_mm_per_s": 0.16}, "Sn2": {"isomer_shift_mm_per_s": 2.59, "quadrupole_splitting_mm_per_s": 0.9, "Vzz_1e21_V_per_m2": -10.4, "asymmetry": 0.49, "Vzz_axis": "along a (towards a neighbouring In)"}, "Sn3": {"isomer_shift_mm_per_s": 2.63, "quadrupole_splitting_mm_per_s": 0.98, "Vzz_1e21_V_per_m2": -11.5, "asymmetry": 0.36, "Vzz_axis": "along a (towards a neighbouring In)"}}, "mean_isomer_shift_mm_per_s": 2.6}, "ground_state": {"method": "r²SCAN", "program": "dft", "energy_above_hull_meV_per_atom": 100, "magnetic_order": "none"}, "notes_on_the_results": {"notes": ["At Sn1, a coarser mesh of k-points changes the quadrupole splitting by 0.05 mm/s.", "So its gradient, in 10²¹ V/m², isn't given as a value: Vzz = −1.70 at 89° to its shortest bond (to Bi) and η = 0.80.", "At Sn2, a coarser mesh of k-points changes the quadrupole splitting by 0.05 mm/s.", "By Löwdin's projections, Sn1's valence shell holds 1.55 s and 2.38 p electrons, of which the p orbital along the axis of Vzz holds 0.81 electrons, and the two across it 0.79 each on average; Sn2's valence shell holds 1.54 s and 2.40 p electrons, of which the p orbital along the axis of Vzz holds 0.88 electrons, and the two across it 0.76 each on average; Sn3's valence shell holds 1.57 s and 2.37 p electrons, of which the p orbital along the axis of Vzz holds 0.88 electrons, and the two across it 0.75 each on average. These counts move charge from anions to cations, so they compare only between sites with like neighbours, and to about 0.03 electron. In our tests an imbalance of under 0.2 electron followed the gradient poorly. In a few test crystals an s electron was worth about +3.6 mm/s of shift, and a p electron −0.4.", "The remaining notes are on the crystal's structure and ground state.", "The crystal's relaxation moved far from the starting structure."]}, "run_times": {"this_property": ["r²SCAN single point with electric field gradients, 2 runs (14 atoms): 31 s (240 k-points) and 34 s (539 k-points) on 16 vCPUs.", "r²SCAN single point (14 atoms, 240 k-points): 23 s on 16 vCPUs (AMD EPYC).", "Together these used 23 vCPU-minutes."]}}